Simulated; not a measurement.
{"formula": "Nd4Mg7Ge6", "space_group": "C2/m", "property": "plasma frequency and Fermi velocity", "method": {"name": "r²SCAN", "program": "Our DFT code and BoltzTraP2 26.3.1", "known_error": "In our tests on 28 metals, its plasma frequencies missed the measured ones by 13% in the median and were mostly too high, most of all in the magnets Fe and FeSn, at 1.7 and 2.6 times the measured."}, "notes": ["BoltzTraP2 interpolated the bands from 1133 irreducible k-points. The sums over the Fermi surface are at 300 K, without spin–orbit coupling. The plasma frequency is Drude's, unscreened. All electrons are taken to have one mean free path λ, which isn't calculated. Correlations that make electrons heavier are left out.", "The remaining notes are on the crystal's structure and ground state.", "Nd is calculated as trivalent, with its 4f electrons held in the core, so their moment and levels are left out. Its PAW file is pslibrary's, regenerated with an added f projector that was set by agreement with VASP."], "structure": {"cell": {"a": 16.669, "b": 4.414, "c": 12.518, "beta": 122.35}, "sites": [["Nd", "4i", 0.1304, 0, 0.3405], ["Nd", "4i", 0.233, 0, 0.1124], ["Mg", "2a", 0, 0, 0], ["Mg", "4i", 0.1893, 0, 0.6545], ["Mg", "4i", 0.4386, 0, 0.1038], ["Mg", "4i", 0.4601, 0, 0.3611], ["Ge", "4i", 0.1077, 0, 0.8111], ["Ge", "4i", 0.3515, 0, 0.4749], ["Ge", "4i", 0.3793, 0, 0.848]], "relaxed_in": "r²SCAN", "starting_structure": "a calculated one from the Materials Project"}, "values": {"plasma_frequency_eV": 2.2, "rms_fermi_velocity_1e5_m_per_s": 3.16, "resistivity_times_mean_free_path_1e-16_ohm_m2": 35.5, "lowest_plasma_frequency_eV": 1.69, "highest_plasma_frequency_eV": 2.64, "resistivity_times_mean_free_path_along_best_axis_1e-16_ohm_m2": 25.4, "resistivity_times_mean_free_path_along_worst_axis_1e-16_ohm_m2": 56.4}, "ground_state": {"method": "r²SCAN", "program": "our DFT code", "energy_above_hull_meV_per_atom": 0, "magnetic_order_without_4f_moments": "none"}, "notes_on_the_results": {"notes": ["The plasma frequency is 2.64 eV along b, 2.17 at 6° from c and 1.69 at 6° from the normal to the bc plane, with a root mean square of 2.20. On their own k-mesh, these sums have 0.42 states per eV and atom at the Fermi level.", "The resistivity times λ is 25.4 × 10⁻¹⁶ Ω m² along b, 36.5 at 11° from c and 56.4 at 11° from the normal to the bc plane, with a harmonic mean of 35.5."]}, "run_times": {"this_property": ["Our DFT code, r²SCAN single point with band energies, 8 runs (17 atoms, 120 k-points): from 21 s (bands at 64 k-points) to 54 s (bands at 567 k-points) on 16 vCPUs (AMD EPYC), summing to 4.8 min.", "BoltzTraP2, band interpolation and Boltzmann transport, 4 runs (17 atoms, 6 bands): from 2 s (64 irreducible k-points) to 7 s (1,133 irreducible k-points) on 4 vCPUs (AMD EPYC), summing to 13 s.", "Together these used 77 vCPU-minutes."]}}